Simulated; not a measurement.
{"formula": "RhGeTe", "space_group": "Pbca", "property": "spin–orbit splittings at the band edges", "method": {"name": "r²SCAN with spin–orbit coupling", "program": "dft", "known_error": "In our tests on 11 semiconductors with no atom heavier than tellurium, r²SCAN's split-off energies were typically 5% under the measured ones (in Carrier and Wei, arXiv:cond-mat/0403409), while its gaps are usually too narrow, and its spin splittings have had only one test against measurement (Sakano et al., arXiv:1205.3005)."}, "notes": ["The bands, and so the gap, were made self-consistent with spin–orbit coupling, with no atom moved.", "The crystal has an inversion, which with time reversal keeps every level twofold, so no band's spins are split.", "Coordinates of k are in the reciprocal axes of the conventional cell."], "caution": "The crystal's structure or ground state is in some doubt; see the notes after the results.", "values": {"r²SCAN_gap_without_the_coupling_eV": 0.36, "r²SCAN_gap_with_the_coupling_eV": 0.35, "valence_top_at": "near k = (0, 0.21, 0.17)", "conduction_bottom_at": "Γ", "valence_spin_splitting_meV": 0, "valence_spin_splitting_coefficient_α_eV_Å": 0, "conduction_spin_splitting_meV": 0, "conduction_spin_splitting_coefficient_α_eV_Å": 0}, "structure": {"cell": {"a": 6.39, "b": 6.423, "c": 11.611}, "sites": [["Rh", "8c", 0.0035, 0.1126, 0.1105], ["Ge", "8c", 0.1549, 0.7322, 0.5699], ["Te", "8c", 0.1161, 0.5022, 0.8261]], "relaxed_in": "r²SCAN", "starting_structure": "a calculated one from the Materials Project"}, "ground_state": {"method": "r²SCAN", "program": "dft", "energy_above_hull_meV_per_atom": 0, "magnetic_order": "none"}, "notes_on_the_results": {"notes": ["Without the coupling, neither edge is a threefold level that lies clear of the other bands, so no split-off energy is given.", "The remaining notes are on the crystal's structure and ground state.", "The ground state's band edges weren't searched for again with spin–orbit coupling, so its gap with that may be too wide.", "In r²SCAN, a gap as narrow as this crystal's is often half the real one, or less."]}, "run_times": {"this_property": ["r²SCAN+SOC single point with band energies (24 atoms, 36 k-points, with a search for the band edges over many further k-points): 45 s on 16 vCPUs (AMD EPYC)."]}}